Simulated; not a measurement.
{"formula": "YZrZn3", "space_group": "Cmcm", "property": "Bader charges", "method": {"name": "r²SCAN, with Bader's analysis of the density", "program": "our DFT code", "known_error": "In our tests on over 100 crystals, our DFT code's and VASP's mean charges of an element differed by 0.01 e in the median, and by about 0.3 e at most, in perchlorates, where our DFT code's match a calculation with all the electrons."}, "notes": ["Sites are numbered by element in the order of the structure's list, and are given only where an element's atoms differ by 0.05 e or more.", "A Bader charge is not an oxidation state: in a salt it's usually smaller, and in an alloy it also counts how the atoms share the space.", "Our own script averages the atoms' charges, and gives any maximum of the density on a bond between two like atoms of a non-metal or metalloid to those atoms.", "Electrons between the atoms, as in an electride, count as an atom's unless the density has a maximum there."], "values": {"mean_charges_e": {"Y": 1.62, "Zr": 1.15, "Zn": -0.92}, "charges_of_unlike_sites_e": {"Zn1": -0.87, "Zn2": -0.79, "Zn3": -1.11}, "mean_basin_volumes_Å3": {"Y": 16.1, "Zr": 18.2, "Zn": 21.0}}, "structure": {"cell": {"a": 3.461, "b": 26.13, "c": 4.296}, "sites": [["Y", "4c", 0, 0.0753, 0.25], ["Zr", "4c", 0, 0.7862, 0.25], ["Zn", "4c", 0, 0.3769, 0.25], ["Zn", "4c", 0, 0.476, 0.25], ["Zn", "4c", 0, 0.677, 0.25]], "relaxed_in": "r²SCAN", "starting_structure": "a calculated one from the Alexandria database"}, "ground_state": {"method": "r²SCAN", "program": "our DFT code", "energy_above_hull_meV_per_atom": 49, "magnetic_order": "none"}, "run_times": {"this_property": ["Our DFT code, r²SCAN single point with Bader charges (10 atoms, 540 k-points): 45 s on 4 vCPUs (AMD EPYC)."]}}